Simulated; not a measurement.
{"formula": "FeSb3", "space_group": "Im-3", "property": "altermagnetism and spin splitting", "method": {"name": "r²SCAN", "program": "dft", "known_error": "Its classing of a given order agreed with a second analysis for all 137 antiferromagnets in our tests, so it is as sure as the calculated order and structure."}, "notes": ["In the calculated order, spins are opposed in all of the Fe–Fe pairs at 4.60 Å and in none at 6.51 Å. The real crystal's pattern can be another.", "The values leave out spin–orbit coupling.", "The remaining notes are on the crystal's structure and ground state.", "r²SCAN puts the magnetic metals Cr, Fe and Co too low in energy beside many of their compounds, so one that has been made can seem unstable, most of all where that element is among its competing phases.", "r²SCAN can give a metal moments that are too large, or that the real one lacks, and can choose the wrong order."], "caution": "The crystal's structure or ground state is in some doubt; see the notes after the results.", "structure": {"cell": {"a": 9.2}, "sites": [["Fe", "8c", 0.25, 0.25, 0.25], ["Sb", "24g", 0, 0.1575, 0.338]], "relaxed_in": "r²SCAN", "starting_structure": "a calculated one from the Materials Project"}, "values": {"is_altermagnet": false, "largest_spin_moment_within_a_sphere_μB": 1.7, "best_other_order_less_best_altermagnet_meV_per_magnetic_atom": -20}, "ground_state": {"method": "r²SCAN", "program": "dft", "energy_above_hull_meV_per_atom": 49, "magnetic_order": "antiferromagnetic"}, "notes_on_the_results": {"notes": ["It isn't an altermagnet, since a translation takes one spin's atoms to the other's, which makes the two spins' bands the same at every k-point. Of the orders that were searched, the best altermagnet lies 20 meV per Fe higher. That compares the best order of each sort on the structure and k-points of the search's rougher runs, and so leaves out what each gains by relaxing.", "The remaining notes are on the crystal's structure and ground state.", "The ground state's bands, in r²SCAN, touch or overlap only slightly, and that functional can close a real gap."]}}